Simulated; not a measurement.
{"formula": "Na2ZrSn3Se6", "space_group": "C2/m", "property": "Mössbauer parameters", "of": {"nucleus": "119Sn"}, "method": {"name": "r²SCAN+rVV10", "program": "dft", "known_error": "In our tests its isomer shifts missed 27 measured ones by 0.12 mm/s on average, and its splittings were typically a quarter off, and too large for tin(II)."}, "notes": ["The parameters are for atoms at rest. Velocities are for the γ ray of 23.87 keV. The splitting has the sign of eQVzz, for the excited level's tabulated quadrupole moment Q of −132 mb (Stone, IAEA, INDC(NDS)-0833, 2021). A site's number counts its element's sites in the structure's order.", "The isomer shift is against CaSnO₃ or SnO₂, from the density at the nucleus by a straight line that is fitted to the measured shifts of 27 sites. How well it ranks similar crystals hasn't been tested.", "Spin–orbit coupling is left out, which can move the gradients at and beside Sn. In our tests it moved some heavy elements' by next to nothing, and Bi's in Bi₂Se₃ by over half."], "caution": "The crystal's structure or ground state is in some doubt; see the notes after the results.", "structure": {"cell": {"a": 7.228, "b": 12.482, "c": 7.198, "beta": 108.92}, "sites": [["Na", "4g", 0, 0.3314, 0], ["Zr", "2a", 0, 0, 0], ["Sn", "2d", 0, 0.5, 0.5], ["Sn", "4h", 0, 0.1623, 0.5], ["Se", "4i", 0.2258, 0, 0.7541], ["Se", "8j", 0.2304, 0.1512, 0.2306]], "relaxed_in": "r²SCAN+rVV10", "starting_structure": "a calculated one from the Alexandria database"}, "values": {"sites": {"Sn1": {"isomer_shift_mm_per_s": 3.84, "quadrupole_splitting_mm_per_s": -0.88, "Vzz_1e21_V_per_m2": 10.6, "asymmetry": 0.02, "Vzz_axis": "towards a neighbouring Se"}, "Sn2": {"isomer_shift_mm_per_s": 3.77, "quadrupole_splitting_mm_per_s": -0.3, "Vzz_1e21_V_per_m2": 3.35, "asymmetry": 0.64, "Vzz_axis": "at 45° to its shortest bond (to Se)"}}, "mean_isomer_shift_mm_per_s": 3.79}, "ground_state": {"method": "r²SCAN+rVV10", "program": "dft", "energy_above_hull_meV_per_atom": 48, "magnetic_order": "none"}, "notes_on_the_results": {"notes": ["By Löwdin's projections, Sn1's valence shell holds 1.91 s and 1.65 p electrons, of which the p orbital along the axis of Vzz holds 0.49 electrons, and the two across it 0.58 each on average; Sn2's valence shell holds 1.89 s and 1.67 p electrons, of which the p orbital along the axis of Vzz holds 0.54 electrons, and the two across it 0.57 each on average. These counts move charge from anions to cations, so they compare only between sites with like neighbours, and to about 0.03 electron. In our tests an imbalance of under 0.2 electron followed the gradient poorly. In a few test crystals an s electron was worth about +3.6 mm/s of shift, and a p electron −0.4.", "The remaining notes are on the crystal's structure and ground state.", "At its size, the gap in r²SCAN+rVV10 is typically 20 to 40% too narrow, by our tests, and can be under half the real one."]}, "run_times": {"this_property": ["r²SCAN+rVV10 single point with electric field gradients (12 atoms, 150 k-points): 17 s on 16 vCPUs (Intel Xeon).", "r²SCAN+rVV10 single point (12 atoms, 150 k-points): 18 s on 16 vCPUs (Intel Xeon).", "Together these used 9.3 vCPU-minutes."]}}